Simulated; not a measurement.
{"formula": "CaRh3Sn2", "space_group": "P6mm", "property": "orbital make-up of the electronic states", "method": {"name": "r²SCAN, with Löwdin's projections of the states", "program": "our DFT code", "known_error": "In our tests on 61 crystals, our DFT code and VASP agreed within 0.05 eV on a centre and 1 point on a share nine times in ten, but another choice of orbitals often changes a share by 10 to 60% of itself, and typically moves a centre by 0.1 eV, or by 0.3 for an early metal's d and 0.7 for a metal's p."}, "notes": ["Our DFT code projects the states on free atoms' orbitals, made orthogonal by Löwdin's method, and our own script averages over energy, so counts and shares are approximate.", "A shell's centre is the mean energy of the middle 80% of its filled states, over all its element's atoms, and its marks are the means around their 10% and 90% points. Its count includes its share of the bonds, so a formally empty shell has one too.", "Energies are from the Fermi level, and states are counted down to −12 eV, or −17 for Sn 5s and Sn 5p. A shell may have gaps between its marks, so its centre is a mean and needn't be a level. Weight in a distant band can pull a mark far out, and the centre too.", "Densities of states are of both spins, and are converged to about 5%, except beside narrow peaks and in dips. Those at the Fermi level are averaged over about 0.1 eV, so beside a steep edge they take in its tail.", "The rest of the states lies in shells that aren't named, such as most elements' outer s, or in no orbital, as between the atoms. Most metals' empty p shells aren't projected on, so their neighbours' counts and shares take in part of that weight.", "The empty d shell of Ca is projected on for the shares, and not for the counts.", "The d shell of Ca is wide enough to take in part of the neighbours' states, so its weight at the Fermi level can be too high.", "These states are calculated without spin–orbit coupling, which would split Sn 5p."], "values": {"filled_shells": {"Rh 4d": {"electrons_per_atom": 8.6, "centre_eV": -2.14, "lower_mark_eV": -4.1, "upper_mark_eV": -0.8}, "Sn 5s": {"electrons_per_atom": 1.4, "centre_eV": -7.97, "lower_mark_eV": -9.5, "upper_mark_eV": -3.7}, "Sn 5p": {"electrons_per_atom": 2.7, "centre_eV": -3.36, "lower_mark_eV": -5.7, "upper_mark_eV": -0.7}}, "states_at_the_fermi_level_per_eV_per_atom": 0.45, "mean_states_per_eV_per_atom_in_ranges_from_the_fermi_level": {"−1.5 to 0 eV": 1.18, "−0.3 to 0 eV": 0.51, "0 to 0.3 eV": 0.41, "0 to 1.5 eV": 0.37}, "shares_at_the_fermi_level_percent": {"Rh 4d": 57, "Sn 5p": 27, "Ca 3d": 5, "Sn 5s": 2, "the rest": 9}, "states_at_the_fermi_level_per_eV_per_atom_of_its_element": {"Ca 3d": 0.13, "Rh 4d": 0.52, "Sn 5s": 0.028, "Sn 5p": 0.36}}, "structure": {"cell": {"a": 5.787, "c": 4.121}, "sites": [["Ca", "1a", 0, 0, 0], ["Rh", "3c", 0.5, 0, 0.2036], ["Sn", "2b", "1/3", "2/3", 0.7011]], "relaxed_in": "r²SCAN", "starting_structure": "a calculated one from the Alexandria database"}, "ground_state": {"method": "r²SCAN", "program": "our DFT code", "energy_above_hull_meV_per_atom": 0, "magnetic_order": "none"}, "notes_on_the_results": {"notes": ["Within 1.5 eV of the Fermi level the density of states, per eV and atom and averaged over about 0.1 eV, is highest (2.23) at −1.10 eV. It stays above half of that from −1.73 to −0.83 eV, which reaches beyond those 1.5 eV. Within 1.5 eV of the Fermi level it is lowest (0.19) at +0.70 eV."]}, "run_times": {"this_property": ["Our DFT code, r²SCAN single point with density of states, 2 runs (6 atoms, 441 k-points, 2,704-point k-mesh for the density of states): 43 to 47 s each on 4 vCPUs (AMD EPYC).", "Of these, the runs added for the analysis of the shells (methods run: r²SCAN) used 3.1 vCPU-minutes.", "Of these, the runs added for the analysis of the Fermi level (methods run: r²SCAN) used 2.9 vCPU-minutes.", "A calculation may also rest on runs that weren't added for it."]}}